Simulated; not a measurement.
{"formula": "ZrRu", "space_group": "Pm-3m", "property": "relaxed structure and ground state", "method": {"name": "rVV10", "program": "VASP 6.6.1", "in_general": "The crystal is relaxed with density functional theory in VASP, a plane-wave PAW code, using rVV10, a nonlocal van der Waals functional, with spin. DFT starts from a learned potential's guess (PET-MAD or PET-OMat) where that lies near the starting structure, and from the starting structure too where the guess goes far. A few collinear magnetic orders are tried wherever a moment survives, and the relaxation keeps the starting symmetry unless such an order lowers it. All this is at 0 K, for perfectly ordered crystals, without zero-point energy, spin–orbit coupling or a Hubbard U. VASP gives the energies, forces and stresses, and our own optimiser moves the atoms and the cell, with the stress corrected for the finite cutoff."}, "values": {"volume_Å3_per_atom": 17.88, "density_g_per_cm3": 8.93, "formation_energy_eV_per_atom": -0.661, "band_gap_eV": 0.0, "magnetic_order": "none"}, "structure": {"cell": {"a": 3.295}, "sites": [["Zr", "1a", 0, 0, 0], ["Ru", "1b", 0.5, 0.5, 0.5]], "relaxed_in": "rVV10", "starting_structure": "a measured one from the Crystallography Open Database", "before_relaxation": {"space_group": "Pm-3m", "cell": {"a": 3.25}, "sites": [["Zr", "1a", 0, 0, 0], ["Ru", "1b", 0.5, 0.5, 0.5]]}}, "measured": ["Measured at an unlisted temperature: a = 3.250 Å (Zeitschrift für Metallkunde 54, 455, 1963; COD 1539013). The relaxed volume is 4.2% larger."], "notes_on_the_results": {"notes": ["Relaxed ZrRu: space group Pm-3m, 2 atoms in the primitive cell, 17.88 Å³ per atom, 8.93 g/cm³", "Neighbours: Zr has 8 Ru at 2.85 Å and 6 Zr at 3.29 Å. Ru has 8 Zr at 2.85 Å and 6 Ru at 3.29 Å.", "Formation energy: −0.661 eV per atom, from hcp Zr (space group P6_3/mmc) and hcp Ru (space group P6_3/mmc).", "Magnetism: no moments. No lower state came from starting with parallel spins.", "Band gap (rVV10): none, so it is a metal. Its electrons could fill whole bands, but these overlap the next by at least 1.50 eV. The density of states at the Fermi level, averaged over about 0.1 eV, is 0.27 per eV per atom."]}, "run_times": {"this_calculation": ["VASP, rVV10 single point, 3 runs (2 atoms, light settings): from 12 s (1,024 k-points) to 31 s (128 k-points, spin-polarised) on 16 vCPUs, summing to 66 s.", "The learned potential PET-OMat, finite-difference Hessian to precondition DFT's relaxation, 2 runs (2 atoms): 7 to 8 s each on 4 vCPUs (AMD EPYC).", "VASP, rVV10 relaxation, 2 runs (2 atoms, 3 steps): 34 s (1,372 k-points) and 60 s (3,456 k-points) on 16 vCPUs (AMD EPYC).", "VASP, rVV10 single point with band energies (2 atoms, 1,372 k-points, bands at 118 k-points): 26 s on 16 vCPUs (AMD EPYC).", "Together these used 51 vCPU-minutes."]}}